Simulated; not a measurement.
{"formula": "K3Y3MnS8", "space_group": "R-3m", "property": "refractive index and optical absorption", "method": {"name": "r²SCAN+rVV10 by independent particles, moved to HSE06's gap, without excitons, local fields, phonons or spin–orbit coupling", "program": "dft", "known_error": "We have no test on magnets, and in our tests on 54 other crystals with direct gaps over 1.2 eV, it missed the refractive index measured below the gap by 3% on average."}, "notes": ["In a magnet one shift for all transitions is crude, and those within an ion's own shell, which colour many such crystals, are missing.", "The onsets share the error of HSE06's gap. In our tests on 44 magnetic insulators of 3d metals, HSE06 missed the measured gap, mostly an edge of absorption, by 0.7 eV on average, and was usually too wide.", "The remaining notes are on the crystal's structure and ground state.", "Without a U, the gap in r²SCAN+rVV10 of a compound with moments on an open d shell can be several times too narrow.", "r²SCAN+rVV10 can choose the wrong magnetic order, or give one to a crystal that really has none."], "caution": "Some of these results are doubtful; see the notes after them.", "structure": {"cell": {"a": 7.789, "c": 22.153}, "sites": [["K", "9d", 0.5, 0, 0.5], ["Y", "9e", 0.5, 0, 0], ["Mn", "3a", 0, 0, 0], ["S", "6c", 0, 0, 0.2649], ["S", "18h", 0.1497, 0.8503, 0.0624]], "relaxed_in": "r²SCAN+rVV10", "starting_structure": "a calculated one from the Alexandria database"}, "values": {"refractive_index_at_long_wavelengths": 2.37, "electronic_permittivity": 5.61, "refractive_index_at_589_nm": 2.32, "refractive_index_at_589_nm_by_polarisation": {"across c": 2.34, "along c": 2.33}, "birefringence_at_long_wavelengths": 0.238, "birefringence_at_589_nm": 0.167, "abbe_number": null, "onset_of_direct_absorption_at_1_per_μm_eV": 1.58, "onset_above_band_gap_eV": 0.31, "onset_of_direct_absorption_at_10_per_μm_eV": 1.78, "direct_absorption_at_589_nm_per_μm": 12, "efficiency_of_an_ideal_solar_cell_0.5_μm_thick_by_direct_absorption_percent": 25.2}, "ground_state": {"method": "r²SCAN+rVV10", "program": "dft", "energy_above_hull_meV_per_atom": 82, "magnetic_order": "antiferromagnetic"}, "notes_on_the_results": {"notes": ["Every transition is moved up by 0.42 eV, which makes the least direct gap 1.36 eV, as in HSE06. The band gap in HSE06 is 1.27 eV, and without phonons nothing is absorbed between the two.", "The transition across r²SCAN+rVV10's least direct gap is weak: its Kane energy 2|p|²/m is 0.03 eV, as a mean over polarisations (0.04 across c and 0.01 along c). That is summed over the 2 transitions within about 0.03 eV of the lowest. The first transition at that point whose mean Kane energy is 1 eV or more lies 2.12 eV higher.", "Some polarisation reaches 1 per μm at 1.50 eV, and at 1.71 eV all of them do, a spread of 0.22 eV. By axis, it is first reached at 1.53 eV across c and 1.71 eV along c.", "Up to 8 eV, the mean ε₂, smoothed by 0.1 eV, has peaks of 2.6 at 1.9 eV, 6.0 at 4.3 eV, 3.8 at 5.8 eV and 6.2 at 6.9 eV.", "Light of 589 nm lies above the direct gap, so the index there is the real part of a complex one, which we haven't tested and which can change fast with the wavelength. The mean index doesn't rise from 656 nm to 486, where it is 2.58 and 2.48, so it has no Abbe number.", "Sunlight (AM1.5G) offers 36.8 mA/cm² above the band gap of 1.27 eV, of which a film 500 nm thick on a mirror, with no reflection at its front, absorbs 28.3 by direct transitions. With only the radiative loss of a perfect absorber with that gap, a film's efficiency would be 25.2%.", "The order of its spins splits polarisations that the given structure makes alike, so the spread of the onsets is unsure, and the birefringence may owe something to that order."]}, "run_times": {"this_property": ["HSE06 single point with band energies, 2 runs (30 atoms, 12 k-points, bands at 7 k-points, spin-polarised): 2.3 to 3.2 min each on 32 vCPUs (Intel Xeon).", "PBEsol+U single point, 6 runs (30 atoms, 4 k-points, spin-polarised): 20 to 29 s each on 4 vCPUs (Intel Xeon), summing to 2.5 min.", "PBEsol+U search for the lowest filling of the orbitals (30 atoms, 4 k-points, spin-polarised, light settings): 19 s on 4 vCPUs (Intel Xeon).", "r²SCAN+rVV10 single point with independent-particle optics (30 atoms, 64 k-points, 303 bands, k·p interpolation between the k-points, spin-polarised): 3.5 min on 16 vCPUs (Intel Xeon).", "r²SCAN+rVV10 single point with independent-particle optics (30 atoms, 64 k-points, 1 k-point for the optics, 85 empty bands, spin-polarised): 1.7 min on 16 vCPUs (Intel Xeon).", "Together these used 4.5 vCPU-hours."]}}